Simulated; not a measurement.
{"material": "amorphous Ge₃₀Te₅₇Se₁₃", "nominal_atomic_percent": {"Ge": 30.0, "Se": 13.0, "Te": 57.0}, "how_its_cells_were_made": "A learned potential (a NEP) cooled 6 melts of about 100 atoms (starting temperature 1200 K) at 0.7 K/ps, under 0.3 GPa, and another, PET-MAD, annealed them. VASP, in r²SCAN+rVV10 without spin, then relaxed each glass's atoms and volume at 0 K. The melts were cooled under a load, which was chosen to bring six trial glasses near their measured densities. So fast a quench leaves more disorder than a real glass has, and the composition may really crystallise or unmix.", "cell": "Number 6 of 6. One cell's values scatter about the glass's.", "atoms_in_the_cell": {"Ge": 30, "Se": 13, "Te": 57}, "structure": {"method": "A learned potential's quench, last relaxed in r²SCAN+rVV10 by our DFT code.", "cubic_cell_side_angstrom": 14.882, "positions_angstrom": {"Ge": [[9.57, 3.42, 11.39], [0.01, 10.43, 4.71], [14.31, 3.41, 0.25], [2.71, 4.9, 3.96], [2.1, 14.16, 8.28], [1.62, 3.04, 6.91], [11.83, 10.13, 1.52], [5.25, 10.1, 7.34], [12.87, 7.81, 10.0], [6.2, 2.84, 10.76], [6.18, 13.59, 8.67], [4.25, 11.94, 3.53], [11.85, 6.99, 13.23], [13.37, 9.33, 7.96], [0.41, 11.41, 2.37], [5.83, 3.73, 2.22], [3.78, 5.24, 9.35], [14.82, 14.76, 5.92], [11.94, 13.15, 4.26], [7.87, 11.96, 11.66], [11.3, 5.16, 1.96], [11.51, 10.67, 11.48], [2.49, 2.37, 14.32], [8.17, 1.92, 7.23], [6.38, 6.74, 7.86], [8.61, 6.8, 1.39], [1.0, 6.95, 7.2], [5.14, 10.29, 14.65], [8.99, 10.64, 8.52], [2.67, 8.29, 3.16]], "Se": [[5.42, 4.52, 7.73], [14.04, 14.2, 3.74], [10.43, 7.15, 2.93], [7.54, 10.0, 10.34], [2.58, 6.01, 1.91], [14.07, 7.36, 12.07], [4.33, 3.1, 3.95], [3.91, 3.71, 11.14], [10.74, 8.38, 11.16], [7.7, 14.04, 10.44], [0.67, 3.99, 4.75], [0.15, 8.22, 3.55], [5.68, 13.73, 4.21]], "Te": [[9.09, 0.46, 5.22], [7.33, 11.97, 6.85], [9.43, 4.62, 0.22], [3.01, 7.28, 12.92], [2.62, 9.72, 11.78], [14.66, 13.22, 11.37], [8.58, 8.85, 14.74], [5.68, 1.04, 7.7], [7.59, 5.09, 11.52], [10.18, 13.86, 2.5], [9.35, 11.24, 1.83], [13.31, 12.38, 0.94], [2.45, 13.11, 2.05], [11.09, 13.98, 6.6], [5.98, 12.43, 13.35], [7.8, 4.04, 5.66], [3.88, 12.63, 9.51], [5.74, 10.19, 2.28], [14.11, 10.51, 11.94], [1.09, 9.25, 0.94], [9.26, 1.39, 13.06], [13.84, 2.24, 6.9], [12.15, 10.52, 4.27], [13.66, 1.38, 9.53], [1.17, 5.08, 9.06], [12.47, 5.42, 8.97], [0.75, 3.74, 12.92], [8.8, 6.66, 8.84], [2.65, 11.14, 14.2], [6.15, 1.89, 13.36], [11.09, 12.02, 9.26], [13.55, 5.85, 0.82], [2.54, 0.17, 5.81], [3.23, 10.93, 5.68], [10.02, 2.17, 9.1], [14.77, 12.85, 7.69], [0.63, 14.2, 13.84], [6.45, 6.18, 2.79], [12.42, 1.62, 0.54], [7.67, 1.84, 2.14], [4.69, 3.92, 14.62], [11.93, 4.55, 11.82], [4.77, 7.6, 9.75], [1.21, 9.19, 8.45], [3.18, 6.81, 5.74], [3.28, 0.12, 13.31], [11.54, 3.22, 3.69], [6.34, 8.23, 5.72], [1.49, 1.3, 9.92], [5.72, 7.94, 13.66], [10.47, 4.6, 5.81], [1.3, 2.26, 1.71], [13.35, 6.91, 6.48], [6.06, 14.58, 1.78], [9.96, 11.82, 13.2], [9.94, 8.58, 7.2], [11.94, 0.64, 12.92]]}}, "density": {"method": "The volume that VASP's r²SCAN+rVV10 gave after the learned potential's quench.", "known_error": "It was about 4% under the measured density in 32 chalcogenide glasses and films.", "g_per_cm3": 5.28}, "thermal_conductivity": {"method": "Calculated by the harmonic theory of Allen and Feldman, in r²SCAN+rVV10 without spin, by our plane-wave PAW DFT code. That relaxed the cell's atoms again at its volume, to 0.003 eV/Å, and found its force constants by perturbation theory, at 300 eV and Γ. They were interpolated to 4×4×4 wavevectors, with the long-ranged forces of the Born charges. A mode's diffusivity sums its couplings to the others by the heat flux, and we gave that sum's delta function a Gaussian's standard deviation of 0.3 meV, which is four spacings of the lower half of the modes. The modes have Bose–Einstein statistics, and the structure is frozen at every temperature. Anharmonicity, the long free paths of sound waves, any electrons' heat and a film's interfaces are left out.", "known_error": "It usually reads low, and it failed its check on changes. For about 35 chalcogenide glasses and films at room temperature, it gave a median of about 0.75 of the measured value, and 0.6 to 1.15 for eight in ten. Most bulk selenides read about 0.7, as did Ge₂Sb₂Te₅, the best-measured film, while one laboratory's films and two Te-rich glasses mostly read high. It followed the changes among bulk Ge–Ga–Se glasses, but among like tellurides it did worse than assuming none. Other temperatures are unchecked, and many such glasses soften or crystallise below 600 K.", "at_300_k_w_per_m_k": 0.135, "along_x_y_and_z_at_300_k_w_per_m_k": [0.154, 0.13, 0.121], "by_temperature_w_per_m_k": {"100 K": 0.127, "150 K": 0.132, "200 K": 0.134, "250 K": 0.135, "300 K": 0.135, "400 K": 0.136, "500 K": 0.136, "600 K": 0.136}}, "dielectric_response": {"method": "Perturbation theory in r²SCAN+rVV10 by our DFT code, on one shifted k-point, with the ions' part from the harmonic modes at Γ. One soft mode can dominate that part in a cell.", "known_error": "These weren't checked against measurements, and defect levels in a quenched cell's gap can inflate them. In 99 chalcogenide cells the electronic constant was a median 6% above that of a method in VASP, and the static one 9%. In this cell, the program warned that the k-points may be too few for this response.", "electronic_dielectric_constant": 13.7, "static_dielectric_constant": 23.0, "mean_born_charges_e": {"Ge": 2.17, "Se": -1.94, "Te": -0.7}}, "run_times": ["r²SCAN+rVV10 relaxation, perturbation theory with a field and Allen–Feldman sums in our DFT code (100 atoms): 2,945 s on 16 vCPUs (AMD EPYC)."]}